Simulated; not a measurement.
{"formula": "Pd(NH3)2(NO2)2", "space_group": "P-1", "property": "effective masses", "method": {"name": "r²SCAN+rVV10 without spin–orbit coupling or phonons, as the bare bands' conductivity masses, averaged over each edge's carriers at 300 K", "program": "The DFT code and BoltzTraP2 26.3.1"}, "notes": ["A carrier's mass is the harmonic mean over directions.", "The distance to the next band is the least at one k-point, among the states within 0.1 eV of the edge.", "Coordinates of k are in the reciprocal axes of the conventional cell.", "The remaining notes are on the crystal's structure and ground state.", "In a crystal of molecules, the gap in r²SCAN+rVV10 was typically 35 to 45% narrower than by G₀W₀ in our tests."], "caution": "Some of these results are doubtful; see the notes after them.", "structure": {"cell": {"a": 5.028, "b": 5.232, "c": 6.185, "alpha": 87.53, "beta": 116.88, "gamma": 98.96}, "sites": [["Pd", "1a", 0, 0, 0], ["O", "2i", 0.229, 0.3872, 0.7678], ["O", "2i", 0.3126, 0.0113, 0.7141], ["N", "2i", 0.2068, 0.1505, 0.8014], ["N", "2i", 0.2251, 0.2975, 0.2549], ["H", "2i", 0.0776, 0.417, 0.2456], ["H", "2i", 0.3085, 0.2224, 0.4241], ["H", "2i", 0.4003, 0.403, 0.2339]], "relaxed_in": "r²SCAN+rVV10", "starting_structure": "a calculated one from the Materials Project"}, "values": {"electron_mass_mₑ": 1.9, "electron_masses_by_direction_mₑ": {"at 10° from a": 1.1, "at 6° from the normal to the ab plane": 2.2, "at 9° from the normal to the ac plane": 4.6}, "electron_density_of_states_mass_mₑ": 2.1, "effective_density_of_conduction_states_at_300_K_per_cm3": 7.8e+19, "conduction_bottom_at": "zone-boundary point k = (0, 0.5, 0)", "distance_to_the_next_conduction_band_eV": 0.81, "hole_mass_mₑ": 7.4, "hole_masses_by_direction_mₑ": {"at 15° from a": 3.8, "at 20° from the normal to the ab plane": 9.6, "at 21° from the normal to the ac plane": 25}, "hole_density_of_states_mass_mₑ": 11, "effective_density_of_valence_states_at_300_K_per_cm3": 9.5e+20, "valence_top_at": "zone-boundary point k = (0.5, 0, 0)", "distance_to_the_next_valence_band_eV": 0.33}, "ground_state": {"method": "r²SCAN+rVV10", "program": "dft", "energy_above_hull_meV_per_atom": 297, "magnetic_order": "none"}, "notes_on_the_results": {"on_the_method": {"known_error": "We have no test on crystals of molecules or on bands as narrow as its holes', whose masses depend strongly on the functional, and whose real carriers often hop as small polarons."}}, "run_times": {"this_property": ["r²SCAN+rVV10 single point with band energies, 5 runs (15 atoms, 72 k-points): from 7 s (bands at 320 k-points) to 14 s (bands at 196 k-points) on 16 vCPUs (Intel Xeon), summing to 48 s.", "r²SCAN+rVV10 single point with band energies (15 atoms, 72 k-points, bands at 1 k-point): 11 s on 4 vCPUs (Intel Xeon).", "BoltzTraP2, band interpolation and Boltzmann transport (15 atoms, 3 bands, 700 irreducible k-points): 14 s on 4 vCPUs (AMD EPYC).", "Together these used 14 vCPU-minutes."]}}